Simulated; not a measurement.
{"formula": "Y2ScZr", "space_group": "P4mm", "property": "plasma frequency and Fermi velocity", "method": {"name": "r²SCAN", "program": "The DFT code and BoltzTraP2 26.3.1", "known_error": "In our tests on 28 metals, its plasma frequencies missed the measured ones by 13% in the median and were mostly too high, most of all in the magnets Fe and FeSn, at 1.7 and 2.6 times the measured."}, "notes": ["BoltzTraP2 interpolated the bands from 402 irreducible k-points. The sums over the Fermi surface are at 300 K, without spin–orbit coupling, averaged over magnetic domains. The plasma frequency is Drude's, unscreened. All electrons are taken to have one mean free path λ, which isn't calculated. Correlations that make electrons heavier are left out.", "These are the figures of the magnetic order that is given, and can change much with that order."], "caution": "The crystal's structure or ground state is in some doubt; see the notes after the results.", "values": {"plasma_frequency_eV": 2.03, "rms_fermi_velocity_1e5_m_per_s": 1.85, "resistivity_times_mean_free_path_1e-16_ohm_m2": 23.8, "lowest_plasma_frequency_eV": 1.92, "highest_plasma_frequency_eV": 2.08, "resistivity_times_mean_free_path_along_best_axis_1e-16_ohm_m2": 22.3, "resistivity_times_mean_free_path_along_worst_axis_1e-16_ohm_m2": 27.6}, "structure": {"cell": {"a": 3.397, "c": 9.819}, "sites": [["Y", "1a", 0, 0, 0], ["Y", "1b", 0.5, 0.5, 0.2841], ["Sc", "1a", 0, 0, 0.5442], ["Zr", "1b", 0.5, 0.5, 0.7571]], "relaxed_in": "r²SCAN", "starting_structure": "a calculated one from the Alexandria database"}, "ground_state": {"method": "r²SCAN", "program": "dft", "energy_above_hull_meV_per_atom": 124, "magnetic_order": "antiferromagnetic"}, "notes_on_the_results": {"notes": ["The plasma frequency is 2.08 eV in the ab plane and 1.92 along c, with a root mean square of 2.03. On their own k-mesh, these sums have 1.30 states per eV and atom at the Fermi level.", "The resistivity times λ is 22.3 × 10⁻¹⁶ Ω m² in the ab plane and 27.6 along c, with a harmonic mean of 23.8.", "The remaining notes are on the crystal's structure and ground state.", "DFT often gives a metal weak moments that the real one lacks, so this one's may not be real.", "In its magnetic order, a distortion strains the crystal by up to 0.2%, which is averaged out in the structure that is given."]}, "run_times": {"this_property": ["r²SCAN single point with band energies, 5 runs (8 atoms, 1,024 k-points, spin-polarised): from 71 s to 1.9 min (both of those: bands at 320 k-points) on 16 vCPUs, summing to 8.0 min.", "BoltzTraP2, band interpolation and Boltzmann transport, 3 runs (8 atoms, 20 bands): from 5 s (62 irreducible k-points) to 7 s (402 irreducible k-points) on 4 vCPUs (Intel Xeon), summing to 17 s.", "Together these used 2.2 vCPU-hours."]}}